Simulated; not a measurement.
{"property": "binding energies and charge levels of a defect pair", "host": "orthorhombic Si₂N₂O", "formula": "Si2N2O", "space_group": "Cmc2_1", "defect": "N on a site of O next to O on a site of N", "symbol": "N_O–O_N", "method": "The defects' values and the gaps are calculated by DFT, and not measured. The main ones are the hybrid HSE06's, with PBE0's and r²SCAN's beside them where those were obtained. The program is the DFT code, a plane-wave PAW code, at 420 eV, with one mean-value k-point in each supercell. In every functional the cell is held at r²SCAN's lattice, and the host's sites and the distances between them are r²SCAN's. At each charge r²SCAN relaxed many starts in the small cell (sites, bonds made or broken, spins and random moves), and the best of those in the main cell. HSE06 then relaxed the best few at the charges that might be stable, with further starts where a carrier might settle on one atom. PBE0, whose gap is wider, relaxed HSE06's lowest states again. Charged cells have Kumagai and Oba's correction (Phys. Rev. B 89, 195205), by our own code, with the static permittivity. Band edges are the perfect crystal's in the same functional, a hybrid's from a coarse mesh plus r²SCAN's change to a fine one, and they aren't shifted to the measured gap. As a check of the size, r²SCAN's lowest structures were relaxed again in the large cell. There is no spin–orbit coupling, dispersion term or vibrational energy. Each run's spin is collinear and fixed. Open shells with no net spin were tried only on dangling bonds in a covalent crystal, or where some moments had turned over by themselves. Holes on separate anions were mostly tried only with parallel spins, so their net spin is undecided.", "known_error": "Against 60 measured levels of pairs, most of them in Si and none a deep one in an oxide, this method's HSE06 missed by 0.09 eV on average and by at most 0.42, so close levels or spins may be in the wrong order, and 14 of the 60 came out metastable or at or beyond a band's edge. Against 18 measured binding energies HSE06 missed by 0.21 eV on average and by at most 0.74, nearly always binding too strongly. Other functionals' values weren't checked against measurements. Levels in wide-gap oxides and nitrides are probably less sure, since they move with the share of exact exchange. The large cell moved about 95% of r²SCAN's levels and bindings by 0.09 eV or less, though it tends to move a layered host's further. Searching 61 defects again, with three times the random moves, found a lower state in HSE06 for 5 of them, by 0.2 to 0.5 eV, and at 7 of 183 stable charges.", "definitions": "The two parts are nearest neighbours of their kinds of site, and an interstitial lies beside its partner or on an atom beside it. A binding energy is the separate parts' energy less the pair's, so it's positive where they attract. At a fixed charge the parts share it in the cheapest way that their counted states allow, which may leave a hole (h⁺) or an electron (e⁻) to the crystal. At a given Fermi level each has its own stable charge, and electrons come and go at that level. A neutral defect is the lowest of its neutral state and its charged ones with their carriers given to the crystal, at the band's edge or self-trapped. Each charge has the lowest sites, shape and spin that were found for it, so a level may join states on unlike sites. Levels are thermodynamic. Stable charges, structures and unlabelled values are HSE06's. A level at or just beyond an edge is of a localised state, and may lie inside the real gap, above all where HSE06's is too narrow. Another functional's values are for the same charges, from its own valence band, and may lie outside its own gap. They're left out where no such state was obtained in it, or its lowest isn't counted. A state isn't counted if a carrier has over 30% of its weight spread on the far half of the atoms, so shallow, hydrogen-like levels are missing, and such a donor or acceptor shows as charged across the gap. Nor is one in which the host breaks down at an extreme charge, by joining its anions with more holes than the parts bring or by further atoms leaving their sites, though most that have a milder charge's shape do count, as do most pairs with v_O at +2. Such states weren't searched in full. A state's energy is its cell's less the perfect cell's, with its electrons exchanged at the valence band's top and no reservoir for its atoms. Its nearest atoms are in Å from its middle. An atom's moment is the spin in its share of the cell, which can be a neighbour's dangling bond's. A small v is a vacancy.", "notes_with_values_in_HSE06_unless_they_name_another_method": ["Some of these results are doubtful; see the notes after them."], "band_gap_eV": {"HSE06": 6.61, "PBE0": 7.36, "r2SCAN": 5.61}, "binding_energies": {"at_fixed_charge": [{"reaction": "N_O(0) + O_N(+1) → N_O–O_N(+1)", "binding_eV": {"HSE06": 0.05, "PBE0": 0.05, "r2SCAN": 0.07, "r2SCAN_in_the_large_cell": 0.07}}, {"reaction": "N_O(-1) + O_N(+1) → N_O–O_N(0)", "binding_eV": {"HSE06": 1.05, "PBE0": 1.05, "r2SCAN": 1.03, "r2SCAN_in_the_large_cell": 1.03}}, {"reaction": "N_O(-1) + O_N(-1) → N_O–O_N(-2)", "binding_eV": {"HSE06": 0.12, "PBE0": 0.12, "r2SCAN": 0.09, "r2SCAN_in_the_large_cell": 0.06}}], "by_fermi_level_in_HSE06": [{"fermi_level": "the valence band's top", "reaction": "N_O(+1) + O_N(+1) + e⁻ → N_O–O_N(+1)", "binding_eV": {"HSE06": -0.24}}, {"fermi_level": "mid-gap", "reaction": "N_O(-1) + O_N(+1) → N_O–O_N(0)", "binding_eV": {"HSE06": 1.05}}, {"fermi_level": "the conduction band's bottom", "reaction": "N_O(-1) + O_N(-3) → N_O–O_N(-2) + 2 e⁻", "binding_eV": {"HSE06": -0.7}}], "between_neutral_defects_in_HSE06": {"binding_eV": {"HSE06": 3.6}, "with_their_carriers_in_the_crystal": []}, "further_apart_in_r2SCAN": {"charge": 0, "about": "Some pairings beyond nearest neighbours, on the nearest pair's kinds of site, each relaxed once at its spin, with no search. A negative energy means that it's bound more strongly.", "pairings": [{"sites_apart_Å": 3.89, "energy_above_the_nearest_pair_eV": {"r2SCAN": 0.42}}]}}, "stable_charges_in_HSE06": [1, 0, -2], "charge_transition_levels": [{"transition": "(+1/0)", "above_valence_band_eV": {"HSE06": 1.12, "PBE0": 1.51, "r2SCAN": 0.53, "r2SCAN_in_the_large_cell": 0.53}, "below_conduction_band_in_HSE06_eV": 5.48}, {"transition": "(0/-2)", "above_valence_band_eV": {"HSE06": 5.02, "PBE0": 5.42, "r2SCAN": 4.35, "r2SCAN_in_the_large_cell": 4.35}, "below_conduction_band_in_HSE06_eV": 1.59}], "levels_of_metastable_charges_between": [{"transition": "(0/-1)", "above_valence_band_eV": {"HSE06": 5.71, "r2SCAN": 4.94}, "below_conduction_band_in_HSE06_eV": 0.9}, {"transition": "(-1/-2)", "above_valence_band_eV": {"HSE06": 4.34, "r2SCAN": 3.77}, "below_conduction_band_in_HSE06_eV": 2.27}], "parts_alone": {"N_O": {"stable_charges_in_HSE06": [1, 0, -1], "charge_transition_levels": [{"transition": "(+1/0)", "above_valence_band_eV": {"HSE06": 0.29, "PBE0": 0.67, "r2SCAN": -0.16, "r2SCAN_in_the_large_cell": -0.16}, "below_conduction_band_in_HSE06_eV": 6.32}, {"transition": "(0/-1)", "above_valence_band_eV": {"HSE06": 2.12, "PBE0": 2.51, "r2SCAN": 1.49, "r2SCAN_in_the_large_cell": 1.5}, "below_conduction_band_in_HSE06_eV": 4.48}]}, "O_N": {"stable_charges_in_HSE06": [1, -1, -3], "charge_transition_levels": [{"transition": "(+1/-1)", "above_valence_band_eV": {"HSE06": 4.56, "PBE0": 4.95, "r2SCAN": 3.88, "r2SCAN_in_the_large_cell": 3.87}, "below_conduction_band_in_HSE06_eV": 2.05}, {"transition": "(-1/-3)", "above_valence_band_eV": {"HSE06": 6.2, "PBE0": 6.59, "r2SCAN": 5.52, "r2SCAN_in_the_large_cell": 5.56}, "below_conduction_band_in_HSE06_eV": 0.41}], "levels_of_metastable_charges_between": [{"transition": "(+1/0)", "above_valence_band_eV": {"HSE06": 4.67, "PBE0": 5.06, "r2SCAN": 3.91, "r2SCAN_in_the_large_cell": 3.9}, "below_conduction_band_in_HSE06_eV": 1.94}, {"transition": "(0/-1)", "above_valence_band_eV": {"HSE06": 4.44, "PBE0": 4.84, "r2SCAN": 3.85, "r2SCAN_in_the_large_cell": 3.84}, "below_conduction_band_in_HSE06_eV": 2.17}, {"transition": "(-1/-2)", "above_valence_band_eV": {"HSE06": 6.38, "PBE0": 6.78, "r2SCAN": 5.7, "r2SCAN_in_the_large_cell": 5.75}, "below_conduction_band_in_HSE06_eV": 0.22}, {"transition": "(-2/-3)", "above_valence_band_eV": {"HSE06": 6.01, "PBE0": 6.4, "r2SCAN": 5.34, "r2SCAN_in_the_large_cell": 5.36}, "below_conduction_band_in_HSE06_eV": 0.6}]}}, "states": [{"method": "HSE06", "charge": 2, "stable_for_fermi_levels_eV": null, "net_spin_μB": 2, "structure": "One O lies on a 3-fold site of N, with 3 Si at 1.72 to 1.82 Å. One N lies on a 2-fold site of O, with 2 Si at 1.75 to 1.77 Å. Those two atoms are 2.71 Å apart. Its largest moments, in μB, are 1.45 on N.", "energy_eV": {"HSE06": 1.804}, "of_which_Kumagai_Oba_correction_eV": 1.048}, {"method": "HSE06", "charge": 1, "stable_for_fermi_levels_eV": [0.0, 1.12], "net_spin_μB": 1, "structure": "One O lies on a 3-fold site of N, with 3 Si at 1.77 to 1.79 Å. One N lies on a 2-fold site of O, with 2 Si at 1.66 to 1.70 Å. Those two atoms are 2.86 Å apart. Its largest moments, in μB, are 0.81 on N.", "energy_eV": {"HSE06": 1.203}, "of_which_Kumagai_Oba_correction_eV": 0.26, "nearest_atoms": ["O -1.01 -0.20 -0.99", "N 1.01 0.20 0.99", "Si -0.61 -0.03 0.74", "Si 2.67 -0.03 0.67", "Si -1.90 1.11 -1.79", "Si -0.55 -1.74 -1.78"], "next_state_found": {"method": "HSE06", "higher_by_eV": {"HSE06": 0.03}, "net_spin_μB": 1, "structure": "One N lies on a 2-fold site of O, with 2 Si at 1.69 to 1.70 Å. One O lies on a 3-fold site of N, with 3 Si at 1.77 to 1.80 Å. Those two atoms are 3.41 Å apart. Its largest moments, in μB, are 0.82 on N."}}, {"method": "HSE06", "charge": 0, "stable_for_fermi_levels_eV": [1.12, 5.02], "net_spin_μB": 0, "structure": "One N lies on a 2-fold site of O, with 2 Si at 1.59 to 1.63 Å. One O lies on a 3-fold site of N, with 3 Si at 1.73 to 1.91 Å. Those two atoms are 2.77 Å apart.", "energy_eV": {"HSE06": 2.327}, "of_which_Kumagai_Oba_correction_eV": 0, "nearest_atoms": ["N 1.02 0.92 -0.18", "O -1.02 -0.92 0.18", "Si -0.49 0.73 -0.62", "Si 2.57 0.61 -0.58", "Si -1.89 -2.19 -0.62", "Si -0.54 -1.04 1.84"], "next_state_found": {"method": "HSE06", "higher_by_eV": {"HSE06": 0.07}, "net_spin_μB": 0, "structure": "One O lies on a 3-fold site of N, with 3 Si at 1.74 to 1.86 Å. One N lies on a 2-fold site of O, with 2 Si at 1.59 to 1.62 Å. Those two atoms are 2.85 Å apart."}}, {"method": "HSE06", "charge": -1, "stable_for_fermi_levels_eV": null, "net_spin_μB": 1, "structure": "One O lies on a 3-fold site of N, with 2 Si at 1.61 to 1.67 Å. One N lies on a 2-fold site of O, with 2 Si at 1.61 to 1.62 Å. Those two atoms are 2.82 Å apart. Its largest moments, in μB, are 0.61 on Si.", "energy_eV": {"HSE06": 8.032}, "of_which_Kumagai_Oba_correction_eV": 0.28}, {"method": "HSE06", "charge": -2, "stable_for_fermi_levels_eV": [5.02, 6.61], "net_spin_μB": 0, "structure": "One O lies between the sites, with 3 Si at 1.76 to 2.28 Å. A 2-fold site of O is empty, 1.53 Å from the O. Of the host's other atoms, these have drawn together: Si–Si from 3.14 to 2.40 Å.", "energy_eV": {"HSE06": 12.367}, "of_which_Kumagai_Oba_correction_eV": 1.0, "nearest_atoms": ["O 0.14 0.25 0.71", "Si 1.02 0.11 -0.81", "Si -1.37 0.10 -0.99", "Si 1.19 1.56 1.38", "N 1.74 1.65 -0.27"], "next_state_found": {"method": "HSE06", "higher_by_eV": {"HSE06": 0.05}, "net_spin_μB": 0, "structure": "One O lies between the sites, with 2 Si at 1.73 Å. A 2-fold site of O is empty, 1.27 Å from the O. Of the host's other atoms, these have drawn together: Si–Si from 3.14 to 2.27 Å."}}, {"method": "HSE06", "charge": -3, "stable_for_fermi_levels_eV": null, "net_spin_μB": 1, "structure": "One O lies between the sites, with 4 Si at 1.82 to 2.32 Å and 1 O at 2.29 Å. A 2-fold site of O is empty, 1.71 Å from the O. Of the host's other atoms, these have drawn together: Si–Si from 3.14 to 2.25 Å. Its largest moments, in μB, are 0.33 on Si and 0.25 on Si.", "energy_eV": {"HSE06": 19.659}, "of_which_Kumagai_Oba_correction_eV": 2.257}], "search": {"charges_tried": [-4, -3, -2, -1, 0, 1, 2], "r2SCAN_relaxations_in_the_small_cell": 381, "r2SCAN_relaxations_in_the_main_cell": 59, "HSE06_relaxations": 27}, "host_crystal": {"lattice": "relaxed in r²SCAN", "primitive_cell_Å": ["0.0000 0.0000 4.8561", "4.4422 2.7507 0.0000", "-4.4422 2.7507 0.0000"], "atoms_Å": ["Si -2.8714 3.5795 4.8557", "Si 2.8714 1.9219 2.4276", "Si 2.8714 3.5795 4.8557", "Si -2.8714 1.9219 2.4276", "O 0.0000 1.1598 0.2482", "O 0.0000 4.3416 2.6763", "N -2.5025 3.4336 3.1812", "N 2.5025 2.0679 0.7531", "N 2.5025 3.4336 3.1812", "N -2.5025 2.0679 0.7531"], "static_permittivity_in_r2SCAN_xx_yy_zz": [5.3, 6.1, 6.4], "supercells": {"small": {"atoms": 80, "nearest_image_Å": 10.4}, "main": {"atoms": 160, "nearest_image_Å": 13.5, "matrix": [[-2, 2, 1], [-2, -2, -1], [0, -2, 1]], "k_point": [0.23, 0.27, -0.25]}, "large": {"atoms": 320, "nearest_image_Å": 17.2}}}, "notes_on_the_results": {"notes_with_values_in_HSE06_unless_they_name_another_method": ["O_N(-3) has more electrons than such parts usually hold, near the conduction band, so some may be the host's own."]}, "run_times": ["search of many r²SCAN relaxations, four at a time, in the small cell, 10 runs (80 atoms): 473 to 1,530 s each on 16 vCPUs (AMD EPYC).", "r²SCAN relaxation, in the main cell, 61 runs: 28 to 269 s each on 8 vCPUs (AMD EPYC, Intel Xeon).", "HSE06 band edges, in the primitive cell (10 atoms): 25 s on 32 vCPUs (AMD EPYC).", "r²SCAN band edges, in the primitive cell, 2 runs (10 atoms): 5 to 22 s each on 32 vCPUs (AMD EPYC).", "HSE06 relaxation, in the main cell, 28 runs: 5 to 15 s each on one H100.", "r²SCAN relaxation, in the large cell, 4 runs: 4 to 7 s each on one H100.", "PBE0 relaxation, in the main cell, 4 runs: 5 to 10 s each on one H100.", "PBE0 band edges, in the primitive cell (10 atoms): 18 s on 32 vCPUs (AMD EPYC)."]}